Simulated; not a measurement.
{"material": "Au₂Ga on ZnO(10-10)", "family": "contacts to zinc oxide and gallium oxide", "design": {"semiconductor": "ZnO", "face": "(10-10)", "contact": "Au2Ga"}, "name": "Au₂Ga on ZnO(10-10)", "semiconductor": "ZnO", "semiconductor_face": "(10-10)", "contact": "Au2Ga", "contact_structure": "relaxed from COD 1510410", "contact_space_group": "Cmc2_1", "spin": "none, so any magnetic order is left out", "terminating_element": null, "segregated_element": null, "method": "Periodic cells of alternating semiconductor and contact, each with two interfaces and its own orientation of the contact, which takes the strain. The learned potential PET-MAD chose each cell's endings and arrangement. Our DFT code then relaxed all but the semiconductor's middle in r²SCAN (PAW, 480 eV). A barrier joins r²SCAN's Fermi level to the bulk's HSE06 band edges through the electrostatic potential in that middle, with spin–orbit coupling in the valence edge. It and the interface energy are means of the cell's two interfaces. The interface energy is against the bulk semiconductor and the strained contact, whose strain energy is the learned potential's, at the chemical potentials given, which are in the middle of any range that is left free, and against the pure element for any added atoms. That with no reservoir has each cell at the potentials that favour it least, of those that the two crystals allow. A relaxation has settled once its forces are under 0.12 eV/Å and the next step promises under 0.03 eV, or once they are under 0.35 eV/Å and two steps have gained under 0.03 eV.", "check_against_measurements": {"summary": "This method failed its comparison with measurements on such contacts. Against published electron barriers of 28 contacts on ZnO and β-Ga₂O₃, it was 0.57 eV off (root mean square), and 0.28 eV too low on average. The difference between two contacts was 0.75 eV off, which is worse than the 0.25 eV of predicting none, as it makes barriers vary with the metal far more than measured ones do. Compounds and interface energies are unchecked. That comparison came before the search was made to favour stoichiometric faces, and a rerun of most of its cases was still worse than predicting none. The calculated gaps of ZnO and β-Ga₂O₃ are only 2.50 and 4.19 eV, against a measured 3.35 (as quoted in Allen's thesis, University of Canterbury, 2008) and 4.88 (as quoted by Mock et al., Physical Review B 96, 245205, 2017), so hole barriers are probably too low. So these values are this method's, and aren't known to be a real contact's.", "properties": {}}, "notes": ["with one cell, the barrier is that of the arrangement found, and another search could give a different one", "every interface is clean and at 0 K; the search lets the outer 3 to 4 Å of each crystal mix, which for a reactive metal can take up most or all of the contact, as that may be only 11 Å thick", "the search is short and can miss the lowest arrangement, and the barriers have no image lowering or band bending", "the k-mesh is shifted to leave out the zone's centre, so states at a band's very edge aren't sampled; a negative barrier means that the Fermi level lies in the band, and its size is rough", "VASP supplied the band edges' small steps from the k-mesh to the true extrema, and the spin–orbit shift", "in choosing the cells, any more or less O than a stoichiometric face has was priced at whichever end of the semiconductor's range of chemical potentials favours it least"], "caution": "Some of these results are doubtful; see the notes after them.", "electron_barrier_eV": -0.06, "hole_barrier_eV": 2.56, "hse06_band_gap_eV": 2.5, "interface_energy_J_per_m2": 0.49, "interface_energy_with_no_reservoir_J_per_m2": 0.59, "values_are": "means over the cells", "cells_without_a_result": 0, "barrier_standard_error_eV": 0.27, "barrier_standard_error_is": "from the 0.27 eV by which such a contact's cells usually scatter", "chemical_potentials_against_the_elements_eV": {"Zn": -1.64, "O": -1.64, "Au": -0.1, "Ga": -0.21}, "cells": [{"contact_face": "(010)", "contact_strains_percent": [3.5, -5.7], "area_angstrom2": 67.7, "formula": "Au28Ga18O63Zn63", "electron_barrier_eV": -0.06, "hole_barrier_eV": 2.56, "interface_energy_J_per_m2": 0.49, "k_mesh": [4, 4, 1], "largest_force_eV_per_angstrom": 0.079, "relaxation_settled": true, "thickest_mixed_layer_angstrom": 0.1, "contact_atoms": 46, "contact_atoms_over_3.6_angstrom_from_the_semiconductors": 28, "structure_from_the_learned_potential": {"lattice_angstrom": [[6.478, 0.0, 0.0], [0.0, 10.451, 0.0], [1.469, -2.44, 34.57]], "species": ["Au", "Au", "Ga", "Au", "Au", "Au", "Au", "Au", "Ga", "Ga", "Ga", "Ga", "Zn", "Zn", "O", "O", "Zn", "O", "O", "Zn", "O", "O", "Zn", "O", "Zn", "Zn", "O", "Zn", "Zn", "Zn", "O", "O", "O", "Zn", "O", "Zn", "O", "O", "O", "O", "Zn", "Zn", "Zn", "Zn", "Zn", "O", "Zn", "O", "Zn", "O", "Zn", "O", "Zn", "O", "Zn", "O", "Zn", "O", "Zn", "O", "Zn", "O", "Zn", "O", "Zn", "O", "Zn", "O", "Zn", "O", "Zn", "O", "Zn", "O", "Zn", "O", "Zn", "O", "Zn", "O", "Zn", "O", "Zn", "O", "Zn", "O", "Zn", "O", "Zn", "O", "Zn", "O", "Zn", "O", "Zn", "O", "Zn", "O", "Zn", "O", "Zn", "O", "Zn", "O", "Zn", "O", "Zn", "O", "Zn", "Zn", "Zn", "Zn", "O", "O", "O", "O", "Zn", "O", "Zn", "Zn", "Zn", "O", "O", "O", "Zn", "O", "O", "Zn", "Zn", "O", "O", "Zn", "O", "Zn", "Zn", "O", "O", "Ga", "Zn", "Au", "Ga", "Ga", "Ga", "Au", "Au", "Au", "Au", "Au", "Ga", "Au", "Ga", "Ga", "Au", "Au", "Au", "Au", "Au", "Au", "Au", "Au", "Ga", "Ga", "Ga", "Ga", "Ga", "Ga", "Au", "Au", "Au", "Au", "Au", "Au"], "cartesian_positions_angstrom": [[0.153, 8.326, -14.018], [6.239, 3.214, -13.868], [1.464, 1.144, -13.752], [3.307, 2.996, -13.63], [3.148, 9.847, -12.91], [3.291, 5.768, -12.52], [5.878, 0.155, -12.642], [6.338, 5.83, -12.509], [4.767, 7.937, -12.183], [1.785, 7.798, -12.143], [1.509, 3.792, -12.152], [4.91, 2.334, -11.908], [1.608, 10.398, -10.522], [4.874, 5.224, -10.357], [1.605, 8.363, -10.293], [4.857, 8.399, -10.278], [4.833, 10.413, -10.299], [1.589, 3.308, -10.288], [4.867, 3.177, -10.233], [1.638, 5.398, -10.19], [3.184, 0.59, -9.424], [0.055, 0.565, -9.394], [3.174, 2.574, -9.335], [3.299, 5.824, -9.27], [6.456, 7.8, -9.292], [3.251, 7.802, -9.282], [6.453, 5.824, -9.274], [0.048, 2.545, -9.294], [3.222, 10.448, -7.496], [0.014, 10.432, -7.479], [3.229, 3.203, -7.495], [3.236, 8.468, -7.471], [-0.001, 8.454, -7.47], [3.252, 5.183, -7.4], [0.004, 3.21, -7.473], [6.471, 5.19, -7.402], [4.855, 0.606, -6.583], [1.621, 0.616, -6.553], [1.624, 5.842, -6.532], [4.86, 5.85, -6.512], [4.856, 7.832, -6.514], [1.619, 7.824, -6.518], [4.852, 2.583, -6.534], [1.62, 2.592, -6.511], [4.857, 0.011, -4.671], [4.858, 8.482, -4.675], [4.858, 5.22, -4.635], [4.857, 3.24, -4.69], [1.62, 0.003, -4.657], [1.62, 8.475, -4.678], [1.619, 5.23, -4.643], [1.62, 3.25, -4.677], [3.239, 7.846, -3.74], [3.239, 5.866, -3.74], [3.239, 2.62, -3.74], [3.239, 0.64, -3.74], [6.478, 7.846, -3.74], [6.478, 5.866, -3.74], [6.478, 2.62, -3.74], [6.478, 0.64, -3.74], [6.478, 0.008, -1.87], [6.478, 8.479, -1.87], [6.478, 5.233, -1.87], [6.478, 3.253, -1.87], [3.239, 0.008, -1.87], [3.239, 8.479, -1.87], [3.239, 5.233, -1.87], [3.239, 3.253, -1.87], [4.858, 7.846, -0.935], [4.858, 5.866, -0.935], [4.858, 2.62, -0.935], [4.858, 0.64, -0.935], [1.619, 7.846, -0.935], [1.619, 5.866, -0.935], [1.619, 2.62, -0.935], [1.619, 0.64, -0.935], [1.619, 0.008, 0.935], [1.619, 8.479, 0.935], [1.619, 5.233, 0.935], [1.619, 3.253, 0.935], [4.858, 0.008, 0.935], [4.858, 8.479, 0.935], [4.858, 5.233, 0.935], [4.858, 3.253, 0.935], [6.478, 7.846, 1.87], [6.478, 5.866, 1.87], [6.478, 2.62, 1.87], [6.478, 0.64, 1.87], [3.239, 7.846, 1.87], [3.239, 5.866, 1.87], [3.239, 2.62, 1.87], [3.239, 0.64, 1.87], [3.239, 0.008, 3.74], [3.239, 8.479, 3.74], [3.239, 5.233, 3.74], [3.239, 3.253, 3.74], [6.478, 0.008, 3.74], [6.478, 8.479, 3.74], [6.478, 5.233, 3.74], [6.478, 3.253, 3.74], [1.62, 7.849, 4.658], [1.621, 5.869, 4.676], [1.62, 2.61, 4.64], [1.617, 0.63, 4.687], [4.858, 7.845, 4.65], [4.857, 5.863, 4.677], [4.858, 2.611, 4.646], [4.859, 0.632, 4.697], [4.859, 5.211, 6.519], [1.63, 5.219, 6.518], [1.602, 10.445, 6.534], [4.865, 10.456, 6.554], [1.622, 3.239, 6.514], [4.853, 8.478, 6.531], [4.865, 3.229, 6.531], [1.62, 8.466, 6.555], [6.464, 7.847, 7.437], [0.004, 5.87, 7.446], [3.247, 7.829, 7.436], [0.012, 2.588, 7.419], [3.235, 2.608, 7.422], [3.247, 5.855, 7.481], [3.222, 0.618, 7.489], [0.005, 0.602, 7.545], [0.043, 5.268, 9.275], [0.052, 3.289, 9.272], [3.215, 3.296, 9.279], [3.157, 10.438, 9.319], [3.241, 5.276, 9.335], [6.382, 8.41, 9.346], [3.319, 8.391, 9.354], [0.083, 10.475, 9.43], [4.825, 0.689, 10.193], [4.879, 2.716, 10.196], [1.634, 2.523, 10.273], [4.906, 5.984, 10.294], [1.621, 5.929, 10.314], [4.865, 7.936, 10.426], [1.599, 7.988, 10.487], [1.698, 0.24, 11.424], [1.522, 4.992, 11.997], [4.354, 0.606, 12.079], [5.117, 5.307, 12.143], [3.396, 3.086, 12.423], [6.362, 3.045, 12.459], [6.312, 8.811, 12.535], [3.47, 8.654, 12.552], [3.188, 5.952, 13.608], [0.671, 6.698, 13.834], [5.845, 0.811, 14.134], [1.743, 9.699, 14.118], [1.671, 2.329, 14.181], [4.976, 7.609, 14.878], [4.876, 3.862, 14.804], [2.347, 7.51, 15.941], [2.567, 0.818, 16.02], [2.496, 3.973, 16.178], [0.149, 9.448, 16.218], [0.067, 2.453, 16.466], [0.187, 5.626, 16.202], [4.112, 9.323, 16.698], [4.183, 2.422, 17.435], [4.169, 5.799, 16.884], [0.886, 7.534, 18.12], [0.646, 0.663, 18.184], [1.094, 4.269, 18.377], [3.31, 7.526, 18.825], [3.189, 0.317, 18.673], [3.423, 4.006, 19.395], [5.677, 9.139, 19.054], [5.918, 2.703, 19.498], [5.615, 5.895, 19.094]]}, "structure_relaxed_in_r2scan": {"lattice_angstrom": [[6.478, 0.0, 0.0], [0.0, 10.451, 0.0], [1.475, -2.412, 34.528]], "species": ["Au", "Au", "Ga", "Au", "Au", "Au", "Au", "Au", "Ga", "Ga", "Ga", "Ga", "Zn", "Zn", "O", "O", "Zn", "O", "O", "Zn", "O", "O", "Zn", "O", "Zn", "Zn", "O", "Zn", "Zn", "Zn", "O", "O", "O", "Zn", "O", "Zn", "O", "O", "O", "O", "Zn", "Zn", "Zn", "Zn", "Zn", "O", "Zn", "O", "Zn", "O", "Zn", "O", "Zn", "O", "Zn", "O", "Zn", "O", "Zn", "O", "Zn", "O", "Zn", "O", "Zn", "O", "Zn", "O", "Zn", "O", "Zn", "O", "Zn", "O", "Zn", "O", "Zn", "O", "Zn", "O", "Zn", "O", "Zn", "O", "Zn", "O", "Zn", "O", "Zn", "O", "Zn", "O", "Zn", "O", "Zn", "O", "Zn", "O", "Zn", "O", "Zn", "O", "Zn", "O", "Zn", "O", "Zn", "O", "Zn", "Zn", "Zn", "Zn", "O", "O", "O", "O", "Zn", "O", "Zn", "Zn", "Zn", "O", "O", "O", "Zn", "O", "O", "Zn", "Zn", "O", "O", "Zn", "O", "Zn", "Zn", "O", "O", "Ga", "Zn", "Au", "Ga", "Ga", "Ga", "Au", "Au", "Au", "Au", "Au", "Ga", "Au", "Ga", "Ga", "Au", "Au", "Au", "Au", "Au", "Au", "Au", "Au", "Ga", "Ga", "Ga", "Ga", "Ga", "Ga", "Au", "Au", "Au", "Au", "Au", "Au"], "cartesian_positions_angstrom": [[0.13, 8.284, -14.01], [6.231, 3.278, -13.864], [1.419, 1.172, -13.774], [3.291, 2.984, -13.605], [3.068, 9.972, -12.766], [3.314, 5.752, -12.493], [5.801, 0.187, -12.769], [6.326, 5.818, -12.465], [4.73, 7.975, -12.231], [1.807, 7.811, -12.196], [1.503, 3.792, -12.138], [4.914, 2.381, -11.895], [1.641, 10.391, -10.504], [4.877, 5.255, -10.353], [1.602, 8.355, -10.307], [4.858, 8.436, -10.289], [4.85, 10.439, -10.372], [1.593, 3.328, -10.257], [4.874, 3.215, -10.195], [1.653, 5.428, -10.208], [3.216, 0.602, -9.413], [0.07, 0.572, -9.419], [3.182, 2.589, -9.35], [3.304, 5.849, -9.25], [6.45, 7.813, -9.329], [3.256, 7.825, -9.317], [6.466, 5.84, -9.263], [0.052, 2.555, -9.306], [3.231, 10.453, -7.52], [0.02, 10.437, -7.522], [3.232, 3.207, -7.477], [3.237, 8.473, -7.47], [-0.001, 8.46, -7.472], [3.256, 5.188, -7.415], [0.006, 3.209, -7.456], [6.475, 5.192, -7.422], [4.866, 0.606, -6.578], [1.624, 0.614, -6.551], [1.626, 5.847, -6.521], [4.866, 5.853, -6.502], [4.858, 7.834, -6.534], [1.619, 7.828, -6.54], [4.854, 2.583, -6.543], [1.623, 2.589, -6.519], [4.858, 0.009, -4.689], [4.858, 8.48, -4.669], [4.859, 5.218, -4.648], [4.857, 3.237, -4.678], [1.62, -0.0, -4.675], [1.619, 8.471, -4.672], [1.619, 5.229, -4.657], [1.62, 3.248, -4.665], [3.239, 7.846, -3.74], [3.239, 5.866, -3.74], [3.239, 2.62, -3.74], [3.239, 0.64, -3.74], [6.478, 7.846, -3.74], [6.478, 5.866, -3.74], [6.478, 2.62, -3.74], [6.478, 0.64, -3.74], [6.478, 0.008, -1.87], [6.478, 8.479, -1.87], [6.478, 5.233, -1.87], [6.478, 3.253, -1.87], [3.239, 0.008, -1.87], [3.239, 8.479, -1.87], [3.239, 5.233, -1.87], [3.239, 3.253, -1.87], [4.858, 7.846, -0.935], [4.858, 5.866, -0.935], [4.858, 2.62, -0.935], [4.858, 0.64, -0.935], [1.619, 7.846, -0.935], [1.619, 5.866, -0.935], [1.619, 2.62, -0.935], [1.619, 0.64, -0.935], [1.619, 0.008, 0.935], [1.619, 8.479, 0.935], [1.619, 5.233, 0.935], [1.619, 3.253, 0.935], [4.858, 0.008, 0.935], [4.858, 8.479, 0.935], [4.858, 5.233, 0.935], [4.858, 3.253, 0.935], [6.478, 7.846, 1.87], [6.478, 5.866, 1.87], [6.478, 2.62, 1.87], [6.478, 0.64, 1.87], [3.239, 7.846, 1.87], [3.239, 5.866, 1.87], [3.239, 2.62, 1.87], [3.239, 0.64, 1.87], [3.239, 0.008, 3.74], [3.239, 8.479, 3.74], [3.239, 5.233, 3.74], [3.239, 3.253, 3.74], [6.478, 0.008, 3.74], [6.478, 8.479, 3.74], [6.478, 5.233, 3.74], [6.478, 3.253, 3.74], [1.62, 7.846, 4.675], [1.621, 5.866, 4.668], [1.619, 2.607, 4.651], [1.618, 0.627, 4.682], [4.857, 7.843, 4.667], [4.857, 5.861, 4.672], [4.858, 2.609, 4.66], [4.86, 0.629, 4.692], [4.855, 5.207, 6.535], [1.633, 5.215, 6.531], [1.605, 10.446, 6.553], [4.869, 10.456, 6.574], [1.619, 3.238, 6.505], [4.848, 8.479, 6.528], [4.863, 3.228, 6.526], [1.623, 8.466, 6.552], [6.465, 7.847, 7.455], [0.004, 5.868, 7.435], [3.246, 7.83, 7.473], [0.013, 2.59, 7.446], [3.231, 2.608, 7.445], [3.246, 5.854, 7.482], [3.225, 0.616, 7.494], [0.01, 0.604, 7.546], [0.04, 5.274, 9.288], [0.046, 3.298, 9.266], [3.203, 3.307, 9.265], [3.189, 10.452, 9.35], [3.237, 5.28, 9.37], [6.38, 8.43, 9.33], [3.311, 8.404, 9.372], [0.064, 10.486, 9.465], [4.836, 0.725, 10.194], [4.869, 2.754, 10.23], [1.631, 2.59, 10.342], [4.908, 5.98, 10.293], [1.611, 5.959, 10.311], [4.872, 7.933, 10.437], [1.584, 8.004, 10.499], [1.723, 0.223, 11.413], [1.483, 4.992, 12.008], [4.332, 0.686, 12.114], [5.147, 5.252, 12.179], [3.375, 3.133, 12.411], [6.386, 2.988, 12.459], [6.316, 8.782, 12.493], [3.497, 8.69, 12.586], [3.182, 5.965, 13.565], [0.672, 6.695, 13.822], [5.949, 0.757, 14.082], [1.718, 9.631, 14.134], [1.701, 2.35, 14.217], [4.964, 7.655, 14.843], [4.845, 3.868, 14.763], [2.316, 7.45, 15.917], [2.487, 0.774, 16.041], [2.47, 4.056, 16.197], [0.103, 9.434, 16.263], [0.043, 2.447, 16.42], [0.145, 5.618, 16.179], [4.064, 9.294, 16.682], [4.136, 2.431, 17.362], [4.184, 5.816, 16.906], [0.91, 7.542, 18.129], [0.666, 0.701, 18.165], [1.086, 4.236, 18.396], [3.359, 7.537, 18.791], [3.208, 0.326, 18.657], [3.463, 4.107, 19.373], [5.697, 9.18, 19.045], [5.837, 2.665, 19.39], [5.661, 5.898, 19.085]]}}], "notes_on_the_results": {"notes": ["at electron barriers under 0.37 eV the Fermi level is inside r²SCAN's own conduction band, whose electrons may hold the barrier up", "the search could add or remove atoms at the chemical potentials given, as if from a reservoir, and the interface energy includes what that gained; had the two crystals been their only source, with pure elements left over, the same cells would give 0.59 J/m², or less if those elements reacted in turn", "the learned potential has this contact's own cell up to 4% from r²SCAN's, so its choice of cells, and the strain energy that the interface energy rests on, are less sure"]}, "run_times": ["structure search with the learned potential PET-MAD (172 atoms): 643 s on 16 vCPUs (AMD EPYC).", "r²SCAN relaxation in our DFT code (172 atoms): 294 s on 16 vCPUs (AMD EPYC).", "r²SCAN single point in our DFT code (172 atoms): 1,350 s on 16 vCPUs (AMD EPYC)."]}